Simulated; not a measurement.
{"formula": "MgGa2O4", "space_group": "P4_122", "property": "relaxed structure and formation energy", "method": {"name": "r²SCAN", "program": "dft", "known_error": "On oxides and halides in our tests, it missed measured formation enthalpies by 0.07 eV per atom and volumes by 1% on average. Its competing phases and elements may have used any of our builds. Put on one zero, their energies agreed within 0.13 meV per atom in nine of ten, but about one magnetic run in fifty ended in another state."}, "notes": ["A learned potential took the relaxation's first steps, and DFT finished it. No distortion of lower symmetry was looked for, except any that an order of spins or orbitals brings, so the crystal may be unstable against one.", "The hull is built from a list of measured and predicted phases of these elements, in the same method. Most of those were relaxed by a learned potential and then loosely by DFT, which in a few left the potential's cell as it was.", "A label such as Ga1 counts that element's sites, in the structure's order.", "The formation energy is relative to hcp Mg, α-Ga and O₂ molecules.", "The gap in r²SCAN is typically 20 to 30% too narrow, by our tests."], "values": {"formation_energy_eV_per_atom": -2.393, "energy_above_hull_meV_per_atom": 0, "cohesive_energy_eV_per_atom": 5.07, "band_gap_eV": 3.68, "gap_is_direct": false, "least_direct_gap_eV": 3.82, "density_g_per_cm3": 5.35, "volume_Å3_per_atom": 10.1, "magnetic_order": "none", "dimensions_of_bonding": 3, "is_polar": false, "nearest_neighbours_Å": {"Ga–O": 1.86, "Mg–O": 2.04}, "neighbours": {"Mg": "6 O (2 at 2.04, 2 at 2.06 and 2 at 2.07 Å) [MgO₆ octahedron, angles 85 to 96°]", "Ga1": "6 O (2 at 1.96, 2 at 1.99 and 2 at 2.01 Å) [GaO₆ octahedron, angles 84 to 94°]", "Ga2": "4 O (2 at 1.86 and 2 at 1.89 Å) [GaO₄ tetrahedron]", "O1": "2 Ga at 1.86 and 1.96 Å and 2 Mg at 2.04 and 2.06 Å", "O2": "3 Ga (1 at 1.89, 1 at 1.99 and 1 at 2.01 Å) and 1 Mg at 2.07 Å"}, "shortest_distances_of_other_pairs_Å": {"Mg–Mg": 2.89, "Mg–Ga": 2.92, "Ga–Ga": 2.97}, "lowest_mixture_of_other_formulas": [{"formula": "Ga2O3", "space_group": "C2/m", "share_of_atoms": 0.714, "formation_energy_eV_per_atom": -2.087, "structure_is_from": "the Materials Project"}, {"formula": "MgO", "space_group": "Fm-3m", "share_of_atoms": 0.286, "formation_energy_eV_per_atom": -2.973, "structure_is_from": "the Materials Project"}], "energy_above_that_mixture_meV_per_atom": -53}, "measured": ["Measured on MgGa2O4 (inverse spinel, Fd-3m): density 5.33 g/cm³.", "Measured on MgGa2O4 (spinel, Fd-3m): density 5.298 g/cm³ (X-ray density)."], "structure": {"cell": {"a": 5.849, "c": 8.264}, "sites": [["Mg", "4a", 0, 0.2448, 0], ["Ga", "4b", 0.5, 0.2427, 0], ["Ga", "4c", 0.2533, 0.2533, 0.375], ["O", "8d", 0.0106, 0.2579, 0.751], ["O", "8d", 0.258, 0.4865, 0.9899]], "relaxed_in": "r²SCAN", "before_relaxation": {"source": "a calculated one from the Open Quantum Materials Database", "space_group": "P4_122", "cell": {"a": 5.872, "c": 8.299}, "sites": [["Mg", "4a", 0, 0.2447, 0], ["Ga", "4b", 0.5, 0.2423, 0], ["Ga", "4c", 0.2531, 0.2531, 0.375], ["O", "8d", 0.0103, 0.2562, 0.752], ["O", "8d", 0.2564, 0.4856, 0.9905]]}}, "notes_on_the_results": {"notes": ["Through its 6 O, Mg shares edges with 2 Mg and 4 Ga, and corners with 6 Ga. Through its 6 O, Ga1 shares edges with 4 Mg and 2 Ga, and corners with 6 Ga (Ga–O–Ga 124 to 126°). Through its 4 O, Ga2 shares corners with 6 Mg and 6 Ga (Ga–O–Ga 124 to 126°).", "Another structure of this formula, one from the Materials Project in space group Imma, lies 6 meV per atom above the crystal.", "The relaxed crystal is itself among the listed phases, one from OQMD.", "No moments survive from a start with parallel spins.", "The band gap is indirect, from X to Γ. The least direct gap lies at Γ."]}, "run_times": {"relaxation_and_ground_state": ["The learned potential PET-MAD, first guess at the structure, which DFT may not use (28 atoms): 20 s on 4 vCPUs (Intel Xeon).", "r²SCAN single point, 2 runs (28 atoms): 26 s (36 k-points, spin-polarised) and 47 s (150 k-points) on 4 vCPUs.", "r²SCAN relaxation (28 atoms, 36 k-points, 4 steps): 23 s on 4 vCPUs (AMD EPYC).", "r²SCAN single point with band energies, 2 runs (28 atoms, 36 k-points): 10 s (bands at 24 k-points) and 21 s (bands at 65 k-points) on 16 vCPUs (AMD EPYC).", "Together these used 16 vCPU-minutes."]}}